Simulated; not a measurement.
{"formula": "La2Mg4RuPd", "space_group": "Amm2", "property": "relaxed structure and formation energy", "method": {"name": "r²SCAN", "program": "dft", "known_error": "On alloys and other crystals with few anions or none in our tests, it missed measured formation enthalpies by 0.05 eV per atom and volumes by 1.5% on average. Its competing phases and elements may have used any of our builds. Put on one zero, their energies agreed within 0.13 meV per atom in nine of ten, but about one magnetic run in fifty ended in another state."}, "notes": ["The hull is built from a list of measured and predicted phases of these elements, in the same method. Most of those were relaxed by a learned potential and then loosely by DFT, which in a few left the potential's cell as it was.", "In our tests the cohesive energies of 22 transition metals missed by 0.4 eV per atom on average, and a compound carries its elements' errors in proportion.", "The states at the Fermi level are averaged over about 0.1 eV.", "A label such as La1 counts that element's sites, in the structure's order.", "Our list of phases has no other structure of this formula, so none was compared."], "caution": "Some of these results are doubtful; see the notes after them.", "values": {"formation_energy_eV_per_atom": -0.362, "energy_above_hull_meV_per_atom": 15, "cohesive_energy_eV_per_atom": 3.5, "band_gap_eV": 0.0, "states_at_fermi_level_per_eV_per_atom": 0.62, "unenhanced_sommerfeld_coefficient_mJ_per_K2_per_mol_of_atoms": 1.47, "density_g_per_cm3": 5.13, "volume_Å3_per_atom": 23.56, "magnetic_order": "none", "dimensions_of_bonding": 3, "is_polar": true, "nearest_neighbours_Å": {"La–Ru": 2.39, "Mg–Ru": 2.76, "Mg–Pd": 2.79, "La–Pd": 2.87}, "neighbours": {"La1": "3 Ru (1 at 2.39 and 2 at 3.59 Å) and 10 Mg (4 at 3.45, 2 at 3.47 and 4 at 3.51 Å)", "La2": "3 Pd (1 at 2.87 and 2 at 3.22 Å) and 10 Mg (2 at 3.34, 4 at 3.49 and 4 at 3.58 Å)", "Mg1": "2 Ru at 2.76 Å, 1 Pd at 2.79 Å, 4 Mg (2 at 3.06, 1 at 3.15 and 1 at 3.39 Å) and 5 La (2 at 3.45, 1 at 3.47 and 2 at 3.49 Å)", "Mg2": "2 Pd at 2.84 Å, 1 Ru at 2.90 Å, 4 Mg (2 at 3.06, 1 at 3.25 and 1 at 3.39 Å) and 5 La (1 at 3.34, 2 at 3.51 and 2 at 3.58 Å)", "Ru": "3 La (1 at 2.39 and 2 at 3.59 Å) and 6 Mg (4 at 2.76 and 2 at 2.90 Å)", "Pd": "6 Mg (2 at 2.79 and 4 at 2.84 Å) and 3 La (1 at 2.87 and 2 at 3.22 Å)"}, "lowest_mixture_of_other_formulas": [{"formula": "LaMg2Pd", "space_group": "Cmcm", "share_of_atoms": 0.5, "formation_energy_eV_per_atom": -0.54, "structure_is_from": "the Materials Project"}, {"formula": "LaMg2Ru", "space_group": "Pnma", "share_of_atoms": 0.5, "formation_energy_eV_per_atom": -0.213, "structure_is_by_analogy": true}], "energy_above_that_mixture_meV_per_atom": 15}, "structure": {"cell": {"a": 8.098, "b": 4.491, "c": 10.362}, "sites": [["La", "2a", 0, 0, 0], ["La", "2b", 0.5, 0, 0.1026], ["Mg", "4c", 0.1948, 0, 0.7012], ["Mg", "4c", 0.2992, 0, 0.3841], ["Ru", "2a", 0, 0, 0.2302], ["Pd", "2b", 0.5, 0, 0.8255]], "relaxed_in": "r²SCAN", "before_relaxation": {"source": "a calculated one from the Open Quantum Materials Database", "space_group": "Amm2", "cell": {"a": 8.446, "b": 4.267, "c": 10.366}, "sites": [["La", "2a", 0, 0, 0], ["La", "2b", 0.5, 0, 0.1236], ["Mg", "4c", 0.1924, 0, 0.7168], ["Mg", "4c", 0.3019, 0, 0.4079], ["Ru", "2a", 0, 0, 0.2872], ["Pd", "2b", 0.5, 0, 0.8375]]}}, "notes_on_the_results": {"notes": ["DFT reaches this structure both by itself and after a learned potential has taken the relaxation's first steps. No distortion of lower symmetry was looked for, except any that an order of spins or orbitals brings, so the crystal may be unstable against one.", "The crystal's relaxation moved far from the starting structure.", "The formation energy is relative to double hcp La, hcp Mg, hcp Ru and fcc Pd (ferromagnetic in r²SCAN, unlike the real metal; the moments lower that metal by about 10 meV per Pd atom).", "No lower state came from starting with parallel spins."]}, "run_times": {"relaxation_and_ground_state": ["The learned potential PET-MAD, first guess at the structure, which DFT may not use (8 atoms): 12 s on 4 vCPUs (AMD EPYC).", "r²SCAN single point, 6 runs (8 atoms): from 15 s (192 k-points, light settings) to 32 s (480 k-points) on 4 vCPUs (AMD EPYC), summing to 2.3 min.", "r²SCAN relaxation, 2 runs (8 atoms, 5 steps): 14 s (240 k-points) and 26 s (480 k-points) on 16 vCPUs (AMD EPYC).", "r²SCAN relaxation (8 atoms, 80 k-points, 11 steps): 51 s on 4 vCPUs (AMD EPYC).", "r²SCAN single point with band energies (8 atoms, 240 k-points, bands at 222 k-points): 18 s on 16 vCPUs (AMD EPYC).", "Together these used 29 vCPU-minutes."]}}